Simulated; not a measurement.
{"formula": "InAsS4", "space_group": "I-4", "property": "electric field gradients and quadrupole couplings", "method": {"name": "r²SCAN+rVV10", "program": "dft", "known_error": "In our tests on 74 crystals, 83 quadrupole couplings of various elements lay typically 10% from the measured ones, and within 25% four times in five, though small ones can be far off."}, "notes": ["The gradients are for atoms at rest. Vzz is the tensor's principal value of largest size. A coupling is the size of eQVzz/h, for the isotope's tabulated quadrupole moment Q (Stone, IAEA, INDC(NDS)-0833, 2021).", "Spin–orbit coupling is left out, which can move the gradients at and beside In. In our tests it moved some heavy elements' by next to nothing, and Bi's in Bi₂Se₃ by over half.", "The remaining notes are on the crystal's structure and ground state.", "The gap in r²SCAN+rVV10 is typically 20 to 30% too narrow, by our tests."], "caution": "Some of these results are doubtful; see the notes after them.", "values": {"sites": {"In": {"Vzz_1e21_V_per_m2": 6.25, "asymmetry": 0.0, "isotope": "115In", "quadrupole_coupling_size_MHz": 117, "highest_NQR_line_MHz": 19.5}, "As": {"Vzz_1e21_V_per_m2": 0.38, "asymmetry": 0.0, "Vzz_axis": "along c", "isotope": "75As", "quadrupole_coupling_size_MHz": 2.83, "highest_NQR_line_MHz": 1.41}, "S": {"Vzz_1e21_V_per_m2": 19.3, "asymmetry": 0.87, "isotope": "33S", "quadrupole_coupling_size_MHz": 32.4, "highest_NQR_line_MHz": 18.1}}}, "structure": {"cell": {"a": 5.703, "c": 9.33}, "sites": [["In", "2a", 0, 0, 0], ["As", "2c", 0, 0.5, 0.25], ["S", "8g", 0.2063, 0.2518, 0.3744]], "relaxed_in": "r²SCAN+rVV10", "starting_structure": "a calculated one from the Alexandria database"}, "ground_state": {"method": "r²SCAN+rVV10", "program": "dft", "energy_above_hull_meV_per_atom": 84, "magnetic_order": "none"}, "notes_on_the_results": {"notes": ["By Löwdin's projections, As's p orbital along the axis of Vzz holds 0.93 electrons, and the two across it 0.91 each on average. These counts move charge from anions to cations, so they compare only between sites with like neighbours, and to about 0.03 electron. In our tests an imbalance of under 0.2 electron followed the gradient poorly.", "Where the asymmetry is near 1, Vzz's sign and axis say little."]}, "run_times": {"this_property": ["r²SCAN+rVV10 single point with electric field gradients (6 atoms, 245 k-points): 16 s on 4 vCPUs (AMD EPYC).", "r²SCAN+rVV10 single point (6 atoms, 245 k-points): 19 s on 4 vCPUs (AMD EPYC).", "Together these used 2.3 vCPU-minutes."]}}